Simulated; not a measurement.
{"formula": "Au4Ga2Sn", "space_group": "R-3m", "property": "electric field gradients and quadrupole couplings", "method": {"name": "r²SCAN", "program": "dft", "known_error": "In our tests on 74 crystals, 83 quadrupole couplings of various elements lay typically 10% from the measured ones, and within 25% four times in five, though small ones can be far off."}, "notes": ["Spin–orbit coupling is left out, which can move the gradients at and beside Au and Sn. In our tests it moved some heavy elements' by next to nothing, and Bi's in Bi₂Se₃ by over half."], "caution": "Some of these results are doubtful; see the notes after them.", "structure": {"cell": {"a": 4.241, "c": 27.56}, "sites": [["Au", "6c", 0, 0, 0.1061], ["Au", "6c", 0, 0, 0.3861], ["Ga", "6c", 0, 0, 0.201], ["Sn", "3a", 0, 0, 0]], "relaxed_in": "r²SCAN", "starting_structure": "a calculated one from the Alexandria database"}, "values": {"sites": null}, "ground_state": {"method": "r²SCAN", "program": "dft", "energy_above_hull_meV_per_atom": 62, "magnetic_order": "none"}, "notes_on_the_results": {"notes": ["The gradients are for atoms at rest. Vzz is the tensor's principal value of largest size, in 10²¹ V/m², and η its asymmetry. C_Q is the size of eQVzz/h, for ¹⁹⁷Au, which has spin 3/2 and Q = +547 mb (Stone, IAEA, INDC(NDS)-0833, 2021). A site's number counts its element's sites in the structure's order. None is given as a value, since a gradient at Au didn't settle.", "The gradient at Au1 didn't settle, since its Vzz of about −0.11 changes by 0.23 on a coarser mesh of k-points.", "At Au2, Vzz = +4.88 along c and η = 0, so ¹⁹⁷Au has C_Q = 64.5 MHz and its NQR line at 32.2 MHz.", "By Löwdin's projections, Au2's d orbitals hold 9.69 electrons, and dxy + dx²−y² − (dxz + dyz)/2 − dz² is +0.01, with z along the axis of Vzz. These counts move charge from anions to cations, so they compare only between sites with like neighbours, and to about 0.03 electron. A positive imbalance makes Vzz more positive, but uneven p orbitals, which aren't counted, often outweigh it.", "Vzz at other sites: Ga +1.28, Sn −5.34.", "At another element's site that isn't called unsure, a coarser mesh of k-points may change the gradient by up to a quarter, or by 0.04 × 10²¹ V/m² where it is small."]}, "run_times": {"this_property": ["r²SCAN single point with electric field gradients (7 atoms, 3,267 k-points, 800 eV cutoff): 35 s on 16 vCPUs (AMD EPYC).", "r²SCAN single point with electric field gradients (7 atoms, 1,350 k-points, 800 eV cutoff): 57 s on 4 vCPUs (AMD EPYC).", "r²SCAN single point (7 atoms, 722 k-points): 13 s on 4 vCPUs (AMD EPYC).", "Together these used 14 vCPU-minutes."]}}